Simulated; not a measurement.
{"formula": "Hf2RhAl3", "space_group": "R-3m", "property": "surface energy and work function", "of": {"face": "(0 1 -1 2)", "termination": "half a plane of Al, with Hf at 0.90 Å beneath it as cut"}, "method": {"name": "r²SCAN on a slab", "program": "dft", "known_error": "In our r²SCAN tests, work functions were 0.2 eV too low on average and up to 0.7 (37 faces of 16 crystals), and five elements' mean surface energies within 21% of measurement; compounds' are untested."}, "notes": ["The surface stress is rough: in our test on one face of a metal, it went from 0.8 to 1.9 N/m with the mesh and the thickness.", "The cut leaves half of one plane on each side, and a face that ends in a whole plane can have very different values.", "The slab is bare and stoichiometric. A learned potential (PET-OMat) chose its cut and starting positions, from which r²SCAN relaxed it. A reconstruction may have been missed, and no other thickness was tried.", "The values leave out spin–orbit coupling."], "values": {"surface_energy_J_per_m2": 2.19, "work_function_eV": 4.03, "tensile_surface_stress_averaged_over_directions_N_per_m": 2.2, "outer_atoms_move_out_from_slab_middle_A": {"Al": -0.05}}, "structure": {"cell": {"a": 5.251, "c": 12.546}, "sites": [["Hf", "6c", 0, 0, 0.3724], ["Rh", "3a", 0, 0, 0], ["Al", "9d", 0.5, 0, 0.5]], "relaxed_in": "r²SCAN", "starting_structure": "a calculated one, made by putting other elements into a structure from the Materials Project or the Crystallography Open Database and relaxing it with the learned potential PET-OMat", "slab": {"atoms": 48, "thickness_A": 14.7, "surface_cell": {"a": 5.25, "b": 10.33, "gamma": 90.0}}}, "ground_state": {"method": "r²SCAN", "program": "dft", "energy_above_hull_meV_per_atom": 0, "magnetic_order": "none"}, "notes_on_the_results": {"notes": ["The cut breaks 29.5 Hf–Al (2.99 to 3.08 Å), 7.4 Al–Al (2.63 Å), 7.4 Hf–Hf (3.19 Å), 7.4 Hf–Rh (3.07 Å) and 7.4 Rh–Al (2.58 Å) bonds per nm², for the two new faces together.", "Another cut of this face gives 2.2 J/m², as the mean of its two sides.", "Another cut of this face gives 2.1 J/m², as the mean of its two sides."]}, "run_times": {"this_property": ["The learned potential PET-OMat, first guess at the structure, which DFT may not use (6 atoms): 7 s on 4 vCPUs (Intel Xeon).", "The learned potential PET-OMat, screening and relaxations of candidate slabs, 4 runs (at most 112 atoms): from 30 s (1 face) to 3.5 min (12 faces) on 16 vCPUs, summing to 5.3 min.", "r²SCAN relaxation in a fixed cell, 5 runs (cell with vacuum): from 51 s (24 atoms, 49 k-points, 5 steps) to 3.3 min (48 atoms, 25 k-points, 6 steps) on 16 vCPUs (Intel Xeon), summing to 7.7 min.", "r²SCAN single point, 7 runs: from 32 s (24 atoms, 121 k-points, cell with vacuum) to 3.1 min (48 atoms, 64 k-points, cell with vacuum) on 16 vCPUs, summing to 9.2 min.", "r²SCAN single point, 3 runs (6 atoms): from 58 s (1,936 k-points) to 1.9 min (2,178 k-points) on 4 vCPUs (Intel Xeon), summing to 3.9 min.", "Together these used 6.2 vCPU-hours.", "These runs were for 5 cuts of its faces together."]}}